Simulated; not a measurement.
{"formula": "Ta4NbIr5", "space_group": "P4/mmm", "property": "plasma frequency and Fermi velocity", "method": {"name": "r²SCAN", "program": "The DFT code and BoltzTraP2 26.3.1", "known_error": "In our tests on 28 metals, its plasma frequencies missed the measured ones by 13% in the median and were mostly too high, most of all in the magnets Fe and FeSn, at 1.7 and 2.6 times the measured."}, "notes": ["BoltzTraP2 interpolated the bands from 364 irreducible k-points. The sums over the Fermi surface are at 300 K, without spin–orbit coupling. The plasma frequency is Drude's, unscreened. All electrons are taken to have one mean free path λ, which isn't calculated. Correlations that make electrons heavier are left out."], "structure": {"cell": {"a": 2.868, "c": 19.256}, "sites": [["Ta", "2g", 0, 0, 0.2001], ["Ta", "2g", 0, 0, 0.4001], ["Nb", "1a", 0, 0, 0], ["Ir", "1d", 0.5, 0.5, 0.5], ["Ir", "2h", 0.5, 0.5, 0.1017], ["Ir", "2h", 0.5, 0.5, 0.3001]], "relaxed_in": "r²SCAN", "starting_structure": "a calculated one from the Alexandria database"}, "values": {"plasma_frequency_eV": 7.22, "rms_fermi_velocity_1e5_m_per_s": 6.77, "resistivity_times_mean_free_path_1e-16_ohm_m2": 6.8, "lowest_plasma_frequency_eV": 6.64, "highest_plasma_frequency_eV": 7.49, "resistivity_times_mean_free_path_along_best_axis_1e-16_ohm_m2": 6.06, "resistivity_times_mean_free_path_along_worst_axis_1e-16_ohm_m2": 8.99}, "ground_state": {"method": "r²SCAN", "program": "dft", "energy_above_hull_meV_per_atom": 8, "magnetic_order": "none"}, "notes_on_the_results": {"notes": ["The plasma frequency is 7.49 eV in the ab plane and 6.64 along c, with a root mean square of 7.22. On their own k-mesh, these sums have 0.69 states per eV and atom at the Fermi level.", "The resistivity times λ is 6.06 × 10⁻¹⁶ Ω m² in the ab plane and 8.99 along c, with a harmonic mean of 6.80."]}, "run_times": {"this_property": ["r²SCAN single point with band energies (10 atoms, 288 k-points, bands at 70 k-points): 13 s on 4 vCPUs (AMD EPYC).", "r²SCAN single point with band energies, 4 runs (10 atoms, 288 k-points): from 14 s (bands at 155 k-points) to 25 s (bands at 364 k-points) on 16 vCPUs, summing to 79 s.", "BoltzTraP2, band interpolation and Boltzmann transport, 3 runs (10 atoms): from 14 s (14 bands, 70 irreducible k-points) to 20 s (15 bands, 364 irreducible k-points) on 4 vCPUs (AMD EPYC), summing to 50 s.", "Together these used 25 vCPU-minutes."]}}